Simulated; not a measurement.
{"formula": "DyRhSn", "space_group": "P-62m", "property": "Bader charges", "method": {"name": "r²SCAN, with Bader's analysis of the density", "program": "our DFT code", "known_error": "In our tests on ten compounds of lanthanides with 4f in the core, our DFT code's charge on the lanthanide was 0.03 to 0.08 e higher than VASP's, and no other element's differed by more."}, "notes": ["Sites are numbered by element in the order of the structure's list, and are given only where an element's atoms differ by 0.05 e or more.", "A Bader charge is not an oxidation state: in a salt it's usually smaller, and in an alloy it also counts how the atoms share the space.", "Our own script averages the atoms' charges, and gives any maximum of the density on a bond between two like atoms of a non-metal or metalloid to those atoms.", "Electrons between the atoms, as in an electride, count as an atom's unless the density has a maximum there.", "The values leave out spin–orbit coupling.", "The remaining notes are on the crystal's structure and ground state.", "Dy is calculated as trivalent, with its 4f electrons held in the core, so their moment and levels are left out. Its PAW file is pslibrary's, regenerated with an added f projector that was set by agreement with VASP.", "The ground state's values with spin–orbit coupling are our DFT code's without it, plus the changes that VASP finds in r²SCAN, since our DFT code can't add it with our PAW files that hold 4f electrons in the core."], "caution": "The crystal's structure or ground state is in some doubt; see the notes after the results.", "structure": {"cell": {"a": 7.538, "c": 3.799}, "sites": [["Dy", "3f", 0.4059, 0, 0], ["Rh", "1a", 0, 0, 0], ["Rh", "2d", "1/3", "2/3", 0.5], ["Sn", "3g", 0.7381, 0, 0.5]], "relaxed_in": "r²SCAN", "starting_structure": "a calculated one from the Materials Project"}, "values": {"mean_charges_e": {"Dy": 1.55, "Rh": -1.35, "Sn": -0.2}, "charges_of_unlike_sites_e": {"Rh1": -1.17, "Rh2": -1.45}, "mean_basin_volumes_Å3": {"Dy": 16.3, "Rh": 23.1, "Sn": 22.9}}, "ground_state": {"method": "r²SCAN", "program": "our DFT code", "energy_above_hull_meV_per_atom": 0, "magnetic_order_without_4f_moments": "none"}, "notes_on_the_results": {"notes": ["The remaining notes are on the crystal's structure and ground state.", "Learned potentials relaxed some other structures of this formula and put them higher, and DFT didn't calculate them, so one may still be lower."]}, "run_times": {"this_property": ["Our DFT code, r²SCAN single point with Bader charges (9 atoms, 637 k-points): 41 s on 4 vCPUs (AMD EPYC)."]}}